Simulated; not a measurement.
{"formula": "In4Sn3O12", "space_group": "P1", "property": "point defect", "of": {"defect": "interstitial O"}, "method": {"name": "r²SCAN supercell at one k-point, searched from several starting structures in PBEsol, relaxed in VASP, given its energies by single points in our DFT code, corrected for its size, and set against HSE06's band edges", "program": "VASP 6.6.1 for the supercells' structures, with our DFT code for their energies, our DFT code for the band edges and the permittivity, and pydefect 0.10.1 for the correction", "known_error": "This sort of defect wasn't checked systematically, but donors' levels deeper than 0.1 eV were 0.4 eV from measured ones on average, and anion vacancies' 0.6 eV; formation energies were 0.5 eV off for Schottky and Frenkel pairs, nearly all in halides, and a like calculation of neutral oxygen vacancies was 0.8 eV off. All those tests but the oxygen vacancies' had VASP's energies for the supercells, and not our DFT code's. The cells weren't relaxed again in our DFT code, which would usually change the energies only slightly. A capture's relaxation and emission peak are more sensitive to that."}, "notes": ["Charges from +4 to −2 were calculated, in a supercell of 76 atoms whose images lie 9.5 Å apart. There, at one mean-value k-point, away from Γ, VASP relaxed 23 defect structures with PBEsol, and then, with r²SCAN, the best at each charge that the defect held. A relaxation stops, often at its first step in the second functional, once it is predicted to gain under 4 meV more in the first or 8 meV in the second, and that gain is counted. One that runs out of steps may have up to 50 meV left. The size correction (after Kumagai and Oba) uses a static permittivity of 15.9 to 19.7 by axis.", "O₂ is taken as no richer than at 1000 K and 1 bar, and all else is at 0 K.", "The remaining notes are on the crystal's structure and ground state.", "The gap of an oxide of Zn, Cd, In or tetravalent Sn in r²SCAN is often half the real one."], "caution": "Some of these results are doubtful; see the notes after them.", "structure": {"cell": {"a": 6.184, "b": 6.242, "c": 6.273, "alpha": 99.47, "beta": 99.46, "gamma": 99.46}, "sites": [["In", "1a", 0, 0, 0], ["In", "1a", 0.0924, 0.5525, 0.2547], ["In", "1a", 0.5343, 0.2897, 0.18], ["In", "1a", 0.7058, 0.8153, 0.4666], ["Sn", "1a", 0.2558, 0.0831, 0.5444], ["Sn", "1a", 0.3968, 0.6902, 0.8627], ["Sn", "1a", 0.7922, 0.3746, 0.7243], ["O", "1a", 0.0781, 0.5859, 0.9063], ["O", "1a", 0.2159, 0.2647, 0.294], ["O", "1a", 0.3022, 0.7595, 0.5544], ["O", "1a", 0.3403, 0.0032, 0.9568], ["O", "1a", 0.4521, 0.373, 0.7511], ["O", "1a", 0.478, 0.6252, 0.1739], ["O", "1a", 0.574, 0.105, 0.4609], ["O", "1a", 0.7147, 0.7684, 0.8058], ["O", "1a", 0.8106, 0.2736, 0.0248], ["O", "1a", 0.8144, 0.4975, 0.4479], ["O", "1a", 0.9856, 0.1179, 0.6822], ["O", "1a", 0.9841, 0.8667, 0.2874]], "relaxed_in": "r²SCAN", "starting_structure": "a calculated one from the Materials Project"}, "values": {"host_band_gap_eV": 2.75, "stable_charges": [3, 2, 1, 0, -2], "transition_levels": [{"charges": "+3/+2", "above_valence_band_eV": 0.66, "below_conduction_band_eV": 2.09}, {"charges": "+2/+1", "above_valence_band_eV": 0.69, "below_conduction_band_eV": 2.05}, {"charges": "+1/0", "above_valence_band_eV": 1.09, "below_conduction_band_eV": 1.65}, {"charges": "0/-2", "above_valence_band_eV": 2.19, "below_conduction_band_eV": 0.56}], "formation_energy_with_fermi_level_at_valence_band_top_eV": {"+3": 0.47, "+2": 1.12, "+1": 1.81, "0": 2.91, "-1": 5.58, "-2": 7.28}, "formation_energy_with_fermi_level_in_mid_gap_eV": 2.91, "growth_for_these_energies": {"favours_the_defect": "most", "chemical_potentials_from_elements_at_0_K_eV": {"O": -1.1}, "in_equilibrium_with": ["the phases into which the crystal would decompose, in its place", "O₂ gas at 1000 K and 1 bar"]}, "opposite_growth": {"chemical_potentials_from_elements_at_0_K_eV": {"O": -2.8}, "in_equilibrium_with": ["the phases into which the crystal would decompose, in its place", "elemental Sn", "solid In₂O₃ from the Materials Project"], "adds_to_formation_energy_eV": 1.7}, "unpaired_electrons": {"+3": 1, "+2": 0, "+1": 1, "0": 0, "-2": 0}, "capture_of_a_carrier": {"charge_before": 1, "captures": "electron", "zero_phonon_line_eV": 1.65, "relaxation_energy_eV": 1.14, "mean_phonon_energy_meV": 75, "huang_rhys_factor": 15.3, "classical_barrier_to_nonradiative_capture_eV": 0.06, "emission_peak_if_radiative_eV": null, "emission_width_at_300_K_eV": null}}, "ground_state": {"method": "r²SCAN", "program": "our DFT code", "energy_above_hull_meV_per_atom": 40, "magnetic_order": "none"}, "notes_on_the_results": {"notes": ["Aligned by the mean electrostatic potential, HSE06's valence-band top lies 0.78 eV below r²SCAN's, and its conduction-band bottom 0.17 eV above r²SCAN's, whose gap is 1.80 eV with the supercell's settings. These values leave out spin–orbit coupling, which hardly changes the ground state's gap. Unless it is said below, a deep level stays put while those edges move, so its depth changes by that edge's shift.", "The formation energies and levels are from single points in our DFT code with r²SCAN, at the same k-point, on the structures that VASP relaxed: the perfect cell's and the defect's at charges of +4, +3, +2, +1, 0, −1 and −2. The elements' energies are our DFT code's too, as the chemical potentials are. The structures, the spins, the orbitals that decide which states count and the relaxation that follows a capture are VASP's. So are r²SCAN's own gap and band edges above, and the energy by which the perfect crystal traps a carrier, which therefore compares only roughly with the energies here.", "The level (0/−2) takes more than one electron at once (negative U), and there the charge −1 lies 0.48 eV higher.", "At a charge of −2, it has 3 In at 2.14 to 2.19 Å, 1 Sn at 2.17 Å and 6 O at 2.53 to 2.60 Å. At a charge of 0, it has 1 O at 1.47 Å. At a charge of +1, with one unpaired electron and 81% of the atoms' spin on three O, it has 1 O at 1.38 Å. At a charge of +2, it has 2 O at 1.47 Å. At a charge of +3, with one unpaired electron and 37% of the atoms' spin on one O, it has 2 O at 1.39 Å.", "These energies put the crystal 40 meV per atom above its competing phases of other formulas, so it is taken as level with them, which narrows the chemical potentials' range or fixes them. From its element at 0 K, whatever else that would form, it costs 1.10 eV less.", "At a charge of +1 the defect can capture an electron from the conduction-band bottom, which frees 1.65 eV. The atoms then move, by 2.5 amu^½ Å in mass-weighted distance, and give 1.14 eV to phonons, so the emission peaks at 0.51 eV. Of that relaxation, 0.33 eV is the correction for the cell's size, mostly for the ions' polarisation beyond it. The motion and its forces are only those within the cell. By the forces that set off that motion, the phonons' mean energy is 75 meV, and so the Huang–Rhys factor is 15. That makes the band 0.69 eV wide at half its height in the cold, and 0.73 eV at 300 K. The two states' parabolas cross 0.06 eV up, which is the classical barrier to capture without light. Any error in HSE06's gap passes into these energies. Stiff modes rule the phonons' mean energy, so the Huang–Rhys factor is a lower bound. By these energies so much of what the capture frees goes to phonons that it would hardly give light, so its peak and width are only for information. In our tests in GaN, this method's emission peaks were 0.15 to 0.9 eV too low.", "With the Fermi level at the valence-band top, the formation energy is 1.76 eV at a charge of +4. By these runs that charge is never stable, and in a larger cell the defect may not keep it.", "The level (+3/+2) lies inside r²SCAN's own valence band, and would leave the gap if it moved with that edge to HSE06's. The level (+2/+1) lies inside r²SCAN's own valence band, and would leave the gap if it moved with that edge to HSE06's. By this method, the last hole at a charge of +3 and +2 is bound hardly more deeply, if at all, than one that traps itself in the perfect crystal, which gains 0.64 eV with its self-interaction avoided. So it may belong or pass to the host, and those charges may not be stable. The charge +2 is stable by only 0.02 eV, which is within this method's error, so it may not be stable at all. Each charge's spin was chosen in PBEsol, at a k-point that splits degenerate levels, so a higher one may be the true one. Only its likeliest places were calculated, so a lower one may have been missed. Only the nearest neighbours are listed, so longer bonds may be left out. HSE06 often makes so wide a gap too narrow, by a few tenths of an eV or, in the widest, by over 2 eV, so levels may lie further from one edge or both than is given, and one just inside the true gap may be missed. The edges' error also passes into the formation energies of charged states, and of those with a shallow or localised carrier.", "Another form of this crystal is 1 meV per atom lower, so this one may be unstable to a distortion that this supercell can't hold."]}, "run_times": {"this_property": ["Our DFT code, r²SCAN single point, 9 runs: from 17 s (19 atoms, 48 k-points) to 75 s (77 atoms, 1 k-point, spin-polarised, charged cell) on 4 vCPUs, summing to 6.1 min.", "Our DFT code, HSE06 single point with band energies (19 atoms, 48 k-points, bands at 1 k-point): 2.6 min on 16 vCPUs (AMD EPYC).", "Our DFT code, r²SCAN single point with band energies (19 atoms, 100 k-points, bands at 4 k-points): 13 s on 16 vCPUs (AMD EPYC).", "Our DFT code, r²SCAN DFPT Γ-point phonons, permittivity and Born charges with their ground state (19 atoms, 75 k-points, further k-points of its own for the field's response): 5.1 min on 16 vCPUs (AMD EPYC).", "pydefect, finite-size charge corrections, 25 runs: 2 to 3 s each on 4 vCPUs, summing to 56 s.", "Its runs, timed or not, include those on the perfect crystal, and any on an element, but not those behind its hull of competing phases."]}}